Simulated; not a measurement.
{"material": "amorphous Nb₇₆Ti₂₄ oxide", "family": "optical oxide films and glasses", "design": {"base": "Nb", "second": "Ti", "second_percent": 24, "third": null, "third_percent": 0, "fourth": null, "fourth_percent": 0}, "nominal_atomic_percent": {"Nb": 22.49, "O": 70.41, "Ti": 7.1}, "method": "One cell of this glass, which learned potentials quenched from the melt and DFT then relaxed. One cell's values scatter about the glass's. Springs kept the hot anions from pairing. So fast a quench leaves more disorder than a real glass has, and the composition may really crystallise or unmix. VASP then calculated the cells in r²SCAN+rVV10 at one k-point, without spin. A cell counts as relaxed if no force is over 0.15 eV/Å. A learned potential proposes how the ions follow a strain or a field, and directions in which it slides are pinned. That can leave one cell's modulus a fifth too high. The moduli are Voigt's averages, an upper bound. Neighbours are counted within 1.32 times the cation's usual distance to its three nearest anions, and their means are over the cations. The mean bond length averages each kind of bond's median. The formation energy is from the elements' crystals and molecules, whose runs had their own cutoff and k-meshes, with no correction. The electrons' responses are plain r²SCAN's. The spectrum is of independent electrons on a finer mesh, with the empty bands raised by HSE06's shift. Tauc's line is fitted where α is 30,000 to 200,000 per cm, and no gap is given where it ends well below the cells' lowest transitions. The index is at 633 nm, from ε∞ in a finite field, with that spectrum's dispersion.", "check_against_measurements": {"summary": "Against measurements on dense films and bulk glasses of oxides and oxynitrides, this method's mean error, and its root-mean-square error in a change, were: density 1% low and 5% (45 cases); Young's modulus 18% low and 21% (29 cases); index 1% high and 3% (34 cases); dielectric constant κ 3% low and 37% (76 cases); Tauc gap 13% low and 23% (31 cases, and 1 with no value). Over amorphous materials of all sorts, they were 1% high and 2% for 50 bond lengths, and 1% high and 13% for 53 coordination numbers. No formation energy or thermal conductivity was compared.", "properties": {"density": {"bar": "met", "least_change_taken_as_resolved": "12%"}, "Young's modulus": {"bar": "missed, with an error in a change of 21% (23% among films), against a bar of 11% and 64% for predicting no change", "least_change_taken_as_resolved": "26%"}, "refractive index": {"bar": "missed, with an error in a change of 4.1% among films, against a bar of 3.5% and 19% for predicting no change", "least_change_taken_as_resolved": "7%"}, "dielectric constant κ": {"bar": "missed, with an error in a change of 37% (45% among films), against a bar of 15% and 90% for predicting no change", "least_change_taken_as_resolved": "57%"}, "Tauc gap": {"bar": "missed, with an error in a change of 23%, against a bar of 9% and 39% for predicting no change", "least_change_taken_as_resolved": "26%"}, "mean bond length": {"bar": "missed, with an error in a change of 2.7% among films, against a bar of 2% and 22% for predicting no change", "least_change_taken_as_resolved": "4%"}, "mean coordination number": {"bar": "missed, with an error in a change of 13% (15% among films), against a bar of 10% and 69% for predicting no change", "least_change_taken_as_resolved": "17%"}}}, "atoms_in_the_cell": {"Nb": 22, "O": 69, "Ti": 7}, "density_g_per_cm3": 4.286, "youngs_modulus_gpa": 82.093, "mean_coordination": 5.793, "mean_bond_length_angstrom": 1.969, "formation_energy_ev_per_atom": -2.937, "bulk_modulus_gpa": 74.387, "shear_modulus_gpa": 31.189, "failures": [], "structure_from_the_learned_potential": {"cubic_cell_side_angstrom": 11.177, "positions_angstrom": {"Nb": [[5.752, 5.286, 2.494], [10.091, 10.765, 2.861], [2.07, 0.976, 4.19], [5.496, 10.712, 3.322], [9.903, 1.72, 5.593], [8.727, 0.334, 0.088], [0.887, 10.016, 9.561], [3.337, 7.885, 3.673], [1.291, 3.522, 6.134], [0.042, 4.887, 8.987], [8.044, 8.275, 1.998], [3.863, 9.266, 0.26], [6.26, 4.994, 10.151], [6.076, 10.224, 6.602], [3.717, 8.344, 7.08], [6.012, 6.547, 5.705], [8.453, 6.318, 8.253], [2.701, 3.373, 1.31], [5.556, 2.021, 1.021], [0.525, 5.771, 3.197], [0.84, 9.573, 6.433], [10.496, 3.065, 0.521]], "O": [[1.539, 7.081, 3.929], [2.485, 1.946, 2.748], [4.078, 6.917, 5.69], [6.892, 6.867, 9.673], [4.665, 3.71, 2.001], [4.649, 5.02, 9.309], [0.073, 3.018, 9.555], [5.73, 8.293, 6.961], [3.509, 7.126, 8.398], [10.562, 4.831, 11.034], [3.88, 1.865, 0.374], [6.837, 5.778, 7.125], [4.236, 6.405, 2.94], [5.832, 5.757, 0.658], [0.702, 10.892, 3.114], [9.92, 4.89, 7.721], [3.536, 11.139, 4.165], [0.202, 2.226, 4.587], [7.439, 4.204, 2.533], [6.169, 0.086, 5.088], [6.967, 0.737, 0.481], [7.057, 6.875, 2.546], [9.379, 8.867, 3.383], [10.85, 8.669, 5.405], [9.166, 6.963, 6.559], [2.823, 4.54, 11.091], [1.042, 2.481, 0.708], [2.632, 2.384, 5.536], [7.265, 7.621, 4.866], [6.37, 3.294, 11.076], [5.102, 9.305, 9.955], [7.051, 9.901, 2.824], [6.911, 8.705, 0.516], [0.88, 0.075, 5.761], [7.866, 4.672, 9.202], [2.444, 10.212, 10.694], [9.132, 2.152, 10.703], [9.223, 7.33, 0.82], [10.214, 3.773, 2.306], [10.594, 0.123, 10.09], [9.993, 6.593, 9.429], [1.939, 9.146, 8.107], [10.67, 9.622, 7.975], [1.226, 0.574, 8.496], [8.194, 8.367, 8.462], [2.967, 8.677, 2.087], [3.565, 7.374, 11.108], [2.428, 8.772, 5.619], [8.822, 3.113, 5.007], [1.271, 6.25, 9.775], [1.842, 4.52, 2.524], [0.178, 8.691, 10.642], [0.767, 4.799, 4.991], [4.825, 8.977, 4.103], [6.974, 11.005, 7.947], [11.072, 2.55, 7.024], [4.719, 10.408, 1.464], [8.247, 9.626, 6.248], [9.504, 0.768, 7.399], [5.986, 5.155, 4.473], [5.718, 1.372, 2.798], [9.348, 0.299, 4.447], [1.55, 4.501, 7.751], [8.218, 10.267, 9.896], [4.27, 10.254, 7.118], [0.477, 6.605, 1.524], [9.813, 1.131, 1.715], [9.273, 10.002, 1.198], [9.777, 5.892, 3.739]], "Ti": [[8.797, 10.104, 8.004], [8.985, 8.202, 5.303], [6.864, 8.728, 9.932], [3.11, 6.089, 9.96], [10.76, 6.992, 11.15], [8.927, 4.276, 3.497], [10.893, 1.419, 8.673]]}}, "structure_relaxed_by_dft": {"cubic_cell_side_angstrom": 11.05, "positions_angstrom": {"Nb": [[5.881, 4.938, 2.317], [9.887, 10.742, 2.883], [1.956, 1.068, 4.235], [5.139, 10.441, 3.208], [9.787, 1.788, 5.664], [8.661, 0.402, 0.032], [1.139, 9.972, 9.503], [3.516, 7.699, 3.821], [1.323, 3.624, 6.095], [0.027, 4.861, 8.976], [7.863, 8.19, 1.907], [4.359, 9.046, 0.164], [6.065, 4.679, 9.941], [6.113, 9.985, 6.31], [3.781, 8.254, 6.993], [5.959, 6.407, 5.427], [8.269, 6.06, 8.084], [2.58, 3.308, 1.243], [5.275, 1.669, 1.004], [0.381, 5.811, 3.145], [0.79, 9.385, 6.359], [10.214, 3.189, 0.763]], "O": [[1.742, 7.122, 3.451], [2.415, 2.211, 2.942], [4.014, 6.656, 5.658], [6.805, 6.593, 9.495], [4.507, 3.623, 1.997], [4.481, 4.915, 9.105], [0.143, 3.037, 9.571], [5.764, 8.044, 6.813], [3.522, 7.116, 8.379], [10.355, 4.887, 10.988], [3.499, 1.822, 0.392], [6.652, 5.602, 6.89], [4.725, 6.291, 3.309], [5.772, 5.586, 0.585], [0.63, 10.924, 3.066], [9.772, 4.698, 7.692], [3.315, 10.933, 4.019], [0.219, 2.348, 4.622], [7.377, 3.807, 2.254], [6.062, 0.062, 4.865], [6.902, 0.704, 0.43], [7.492, 6.476, 2.3], [9.184, 8.819, 3.302], [10.79, 8.373, 5.271], [8.971, 6.73, 6.458], [2.737, 4.502, 10.923], [0.842, 2.464, 0.887], [2.619, 2.382, 5.637], [7.162, 7.564, 4.609], [5.953, 3.015, 10.836], [5.347, 9.123, 9.63], [6.706, 9.587, 2.737], [6.277, 8.385, 0.676], [0.806, 0.05, 5.729], [7.624, 4.366, 8.929], [2.699, 9.906, 10.518], [8.979, 2.279, 10.659], [8.656, 7.747, 0.14], [9.969, 4.036, 2.492], [10.556, 0.193, 10.059], [9.82, 6.498, 9.251], [1.97, 9.063, 7.986], [10.6, 9.544, 7.865], [1.377, 0.623, 8.519], [8.131, 8.182, 8.344], [3.92, 8.757, 2.306], [3.57, 7.304, 0.031], [2.413, 8.539, 5.57], [8.729, 3.204, 5.087], [1.185, 6.305, 9.788], [1.537, 4.687, 2.258], [0.199, 8.701, 10.562], [0.918, 4.971, 4.923], [4.82, 8.922, 4.634], [7.005, 10.884, 7.627], [0.002, 2.569, 7.024], [4.712, 10.722, 1.161], [8.256, 9.364, 6.102], [9.453, 0.828, 7.415], [6.694, 4.96, 4.291], [5.515, 1.318, 2.814], [9.219, 0.385, 4.51], [1.548, 4.594, 7.725], [8.155, 10.13, 9.758], [4.357, 10.091, 7.075], [10.756, 6.836, 1.677], [9.556, 1.25, 1.799], [9.06, 9.988, 1.232], [9.567, 5.968, 4.032]], "Ti": [[8.681, 9.96, 7.847], [8.956, 7.873, 5.094], [7.097, 8.371, 9.939], [3.031, 6.072, 9.866], [10.456, 7.124, 10.94], [8.509, 4.462, 3.704], [10.872, 1.458, 8.685]]}}, "run_times": ["melt and quench on the learned potential PET-MAD-S 1.6 (with VASP's single points, to correct its pressure), 6 runs (98 atoms): 7,742 to 8,270 s each on 4 vCPUs (Intel Xeon).", "r²SCAN+rVV10 relaxation in VASP, 6 runs (98 atoms): 530 to 6,236 s each on 16 vCPUs (AMD EPYC, Intel Xeon).", "r²SCAN response to a field in VASP, 4 runs (98 atoms): 1,900 to 4,990 s each on 16 vCPUs (AMD EPYC, Intel Xeon).", "r²SCAN response to a field in VASP (again, by damped steps, as the Born charges had missed their sum rule), 3 runs (98 atoms): 5,955 to 6,965 s each on 16 vCPUs (AMD EPYC).", "r²SCAN+rVV10 force constants in VASP, 4 runs (98 atoms): 701 to 1,407 s each on 16 vCPUs (AMD EPYC).", "r²SCAN+rVV10 elastic constants in VASP, 6 runs (98 atoms): 934 to 2,077 s each on 16 vCPUs (AMD EPYC, Intel Xeon).", "HSE06 levels in VASP, 4 runs (98 atoms): 229 to 352 s each on 16 vCPUs (AMD EPYC, Intel Xeon).", "r²SCAN optical spectrum in VASP, 4 runs (98 atoms): 582 to 1,031 s each on 16 vCPUs (AMD EPYC, Intel Xeon)."]}